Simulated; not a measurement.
{"formula": "Hf6MnZn5", "space_group": "Immm", "property": "Bader charges", "method": {"name": "r²SCAN, with Bader's analysis of the density", "program": "our DFT code", "known_error": "In our tests on over 100 crystals, our DFT code's and VASP's mean charges of an element differed by 0.01 e in the median, and by about 0.3 e at most, in perchlorates, where our DFT code's match a calculation with all the electrons."}, "notes": ["Sites are numbered by element in the order of the structure's list, and are given only where an element's atoms differ by 0.05 e or more.", "A Bader charge is not an oxidation state: in a salt it's usually smaller, and in an alloy it also counts how the atoms share the space.", "Our own script averages the atoms' charges, and gives any maximum of the density on a bond between two like atoms of a non-metal or metalloid to those atoms.", "Electrons between the atoms, as in an electride, count as an atom's unless the density has a maximum there.", "The values leave out spin–orbit coupling."], "structure": {"cell": {"a": 4.615, "b": 6.534, "c": 13.777}, "sites": [["Hf", "4g", 0, 0.2407, 0], ["Hf", "8l", 0, 0.256, 0.3378], ["Mn", "2b", 0, 0.5, 0.5], ["Zn", "2c", 0.5, 0.5, 0], ["Zn", "4i", 0, 0, 0.1713], ["Zn", "4j", 0.5, 0, 0.3334]], "relaxed_in": "r²SCAN", "starting_structure": "a calculated one from the Alexandria database"}, "values": {"mean_charges_e": {"Hf": 1.14, "Mn": -1.44, "Zn": -1.07}, "charges_of_unlike_sites_e": {"Zn1": -1.06, "Zn2": -1.05, "Zn3": -1.11}, "mean_basin_volumes_Å3": {"Hf": 16.0, "Mn": 19.3, "Zn": 18.5}}, "ground_state": {"method": "r²SCAN", "program": "our DFT code", "energy_above_hull_meV_per_atom": 22, "magnetic_order": "none"}, "run_times": {"this_property": ["Our DFT code, r²SCAN single point with Bader charges (12 atoms, 480 k-points): 28 s on 16 vCPUs (AMD EPYC)."]}}